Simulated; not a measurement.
{"formula": "CaMg5Se6", "space_group": "C2/m", "property": "surface energy and band edges", "of": {"face": "(1 1 -1)", "termination": "Se, with 2 Mg at 0.74 Å beneath it as cut"}, "method": {"name": "r²SCAN on a slab, with HSE06 for the band edges that are marked so", "program": "dft", "known_error": "In our tests on ten faces, ionisation energies were on average 0.4 eV off in HSE06 and 0.8 in r²SCAN, and up to 1.1 and 1.7 too low (MgO), and seven faces' affinities 0.3 and 0.4 eV off on average, and up to 0.9 and 1.2; the surface energy is untested."}, "notes": ["The cut parts a slightly buckled plane of atoms, and a face that ends in the whole plane can have very different values.", "The cut breaks 15.6 Mg–Se (2.76 to 2.80 Å) and 3.9 Ca–Se (2.88 Å) bonds per nm², for the two new faces together.", "The slab is bare and stoichiometric. A learned potential (PET-OMat) chose its cut and starting positions, from which r²SCAN relaxed it, with its middle held. A reconstruction may have been missed.", "The remaining notes are on the crystal's structure and ground state.", "The gap in r²SCAN is typically 20 to 30% too narrow, by our tests."], "values": {"surface_energy_J_per_m2": 0.64, "ionisation_energy_eV": 6.05, "electron_affinity_eV": 3.22, "ionisation_energy_hse06_eV": 6.3, "electron_affinity_hse06_eV": 3.26, "gap_at_face_eV": 2.83, "tensile_surface_stress_averaged_over_directions_N_per_m": -0.1, "outer_atoms_move_out_from_slab_middle_A": {"Se": 0.04}}, "structure": {"cell": {"a": 6.803, "b": 11.792, "c": 6.801, "beta": 109.43}, "sites": [["Ca", "2a", 0, 0, 0], ["Mg", "2d", 0, 0.5, 0.5], ["Mg", "4g", 0, 0.3321, 0], ["Mg", "4h", 0, 0.166, 0.5], ["Se", "4i", 0.259, 0, 0.7401], ["Se", "8j", 0.2409, 0.327, 0.7446]], "relaxed_in": "r²SCAN", "starting_structure": "a calculated one from the Alexandria database", "slab": {"atoms": 48, "thickness_A": 20.1, "surface_cell": {"a": 6.81, "b": 7.86, "gamma": 106.8}}}, "ground_state": {"method": "r²SCAN", "program": "dft", "energy_above_hull_meV_per_atom": 26, "magnetic_order": "none"}, "notes_on_the_results": {"notes": ["Another cut of this face gives 0.63 J/m²."]}, "run_times": {"this_property": ["The learned potential PET-OMat, first guess at the structure, which DFT may not use (12 atoms): 4 s on 4 vCPUs (AMD EPYC).", "The learned potential PET-OMat, screening and relaxations of candidate slabs, 3 runs (at most 128 atoms): from 38 s (1 face) to 6.5 min (17 faces) on 16 vCPUs (AMD EPYC), summing to 8.4 min.", "r²SCAN relaxation in a fixed cell, 8 runs (cell with vacuum): from 33 s (48 atoms, 6 k-points, 4 steps) to 63 s (72 atoms, 6 k-points, 4 steps) on 16 vCPUs (Intel Xeon), summing to 6.1 min.", "r²SCAN single point, 10 runs (cell with vacuum): from 21 s (48 atoms, 6 k-points) to 99 s (72 atoms, 6 k-points) on 16 vCPUs (Intel Xeon), summing to 6.7 min.", "r²SCAN single point, 5 runs: from 16 s (12 atoms, 45 k-points) to 36 s (36 atoms, 4 k-points, cell with vacuum) on 4 vCPUs (Intel Xeon), summing to 2.2 min.", "r²SCAN single point with band energies, 4 runs (cell with vacuum): from 75 s (48 atoms, 9 k-points, bands at 20 k-points) to 4.9 min (72 atoms, 6 k-points, bands at 17 k-points) on 16 vCPUs (Intel Xeon), summing to 12 min.", "r²SCAN single point with band energies, 2 runs (12 atoms, bands at 1 k-point): 8 s (3×3×3 k-mesh) and 10 s (36 k-points) on 4 vCPUs (Intel Xeon).", "HSE06 single point with band energies (12 atoms, 36 k-points, bands at 1 k-point): 24 s on 16 vCPUs (Intel Xeon).", "HSE06 single point, 4 runs (4 k-points, cell with vacuum): from 78 s (36 atoms) to 3.3 min (48 atoms) on 16 vCPUs (Intel Xeon), summing to 9.2 min.", "Together these used 11 vCPU-hours.", "These runs were for 4 cuts of its faces together."]}}